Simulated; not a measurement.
{"formula": "Ba4InNbO8", "space_group": "Cmmm", "property": "relaxed structure and formation energy", "method": {"name": "r²SCAN", "program": "dft", "known_error": "On oxides and halides in our tests, it missed measured formation enthalpies by 0.07 eV per atom and volumes by 1% on average. Its competing phases and elements may have used one too. Put on one zero, their energies agreed within 0.13 meV per atom in nine of ten, but about one magnetic run in fifty ended in another state."}, "notes": ["A learned potential took the relaxation's first steps, and DFT finished it. No distortion of lower symmetry was looked for, except any that an order of spins or orbitals brings, so the crystal may be unstable against one.", "The hull is built from a list of measured and predicted phases of these elements, in the same method. Most of those were relaxed by a learned potential and then loosely by DFT, which in a few left the potential's cell as it was.", "In our tests the cohesive energies of 22 transition metals missed by 0.4 eV per atom on average, and a compound carries its elements' errors in proportion.", "A label such as Ba1 counts that element's sites, in the structure's order.", "The formation energy is relative to bcc Ba, tetragonal In, bcc Nb and O₂ molecules.", "Our list of phases has no other structure of this formula, so none was compared.", "In a wide-gap oxide of Ti, V, Nb, Ta, Mo or W, the gap in r²SCAN is typically 0 to 15% below the measured edge of absorption, by our tests."], "structure": {"cell": {"a": 5.885, "b": 13.357, "c": 5.899}, "sites": [["Ba", "4i", 0, 0.3535, 0], ["Ba", "4j", 0, 0.1455, 0.5], ["In", "2a", 0, 0, 0], ["Nb", "2c", 0.5, 0, 0.5], ["O", "4i", 0, 0.161, 0], ["O", "4j", 0, 0.3482, 0.5], ["O", "8o", 0.261, 0, 0.2637]], "relaxed_in": "r²SCAN", "before_relaxation": {"source": "a guess, made by putting other elements into another crystal's structure, and relaxing or resizing it with learned potentials", "space_group": "Cmmm", "cell": {"a": 5.895, "b": 13.313, "c": 5.907}, "sites": [["Ba", "4i", 0, 0.3536, 0], ["Ba", "4j", 0, 0.1456, 0.5], ["In", "2a", 0, 0, 0], ["Nb", "2c", 0.5, 0, 0.5], ["O", "4i", 0, 0.161, 0], ["O", "4j", 0, 0.3475, 0.5], ["O", "8o", 0.2616, 0, 0.2641]]}}, "values": {"formation_energy_eV_per_atom": -2.897, "energy_above_hull_meV_per_atom": 0, "cohesive_energy_eV_per_atom": 5.73, "band_gap_eV": 3.62, "gap_is_direct": false, "least_direct_gap_eV": 3.75, "density_g_per_cm3": 6.34, "volume_Å3_per_atom": 16.56, "magnetic_order": "none", "dimensions_of_bonding": 3, "is_polar": false, "nearest_neighbours_Å": {"Nb–O": 1.98, "In–O": 2.15, "Ba–O": 2.57}, "neighbours": {"Ba1 and Ba2": "9 O at 2.57 to 2.96 Å", "In": "6 O (2 at 2.15 and 4 at 2.19 Å) [InO₆ octahedron]", "Nb": "6 O (4 at 1.98 and 2 at 2.03 Å) [NbO₆ octahedron]", "O1": "1 In at 2.15 Å and 5 Ba (1 at 2.57, 2 at 2.95 and 2 at 2.96 Å)", "O2": "1 Nb at 2.03 Å and 5 Ba (1 at 2.71, 2 at 2.94 and 2 at 2.95 Å)", "O3": "1 Nb at 1.98 Å, 1 In at 2.19 Å (Nb–O–In 179°) and 4 Ba (2 at 2.84 and 2 at 2.87 Å)"}, "shortest_distances_of_other_pairs_Å": {"Ba–Nb": 3.53, "Ba–In": 3.53, "Ba–Ba": 3.89}, "lowest_mixture_of_other_formulas": [{"formula": "Ba2InNbO6", "space_group": "Fm-3m", "share_of_atoms": 0.714, "formation_energy_eV_per_atom": -2.905, "structure_is_from": "the Materials Project"}, {"formula": "BaO", "space_group": "Fm-3m", "share_of_atoms": 0.286, "formation_energy_eV_per_atom": -2.759, "structure_is_from": "the Materials Project"}], "energy_above_that_mixture_meV_per_atom": -34}, "notes_on_the_results": {"notes": ["Through its 9 O, Ba1 shares faces with 5 Ba, 2 In and 2 Nb, edges with 4 Ba, and corners with 8 Ba and 1 In. Through its 9 O, Ba2 shares faces with 5 Ba, 2 In and 2 Nb, edges with 4 Ba, and corners with 8 Ba and 1 Nb. Through its 6 O, In shares faces with 8 Ba, and corners with 2 Ba and 4 Nb. Through its 6 O, Nb shares faces with 8 Ba, and corners with 2 Ba and 4 In.", "The relaxed crystal is itself among the listed phases, one built by analogy with a form of Ba₄InSbO₈.", "No moments survive from a start with parallel spins.", "The band gap is indirect, from the zone-boundary point k = (0, 1, 0.5) to the zone-boundary point k = (0, 0, 0.5). The least direct gap lies at the zone-boundary point k = (0, 0, 0.5). Here k is in the reciprocal axes of the conventional cell."]}, "run_times": {"relaxation_and_ground_state": ["The learned potential PET-MAD, first guess at the structure, which DFT may not use (14 atoms): 14 s on 4 vCPUs (AMD EPYC).", "r²SCAN single point, 2 runs (14 atoms): 10 s (36 k-points, spin-polarised) and 15 s (200 k-points) on 4 vCPUs (AMD EPYC).", "r²SCAN relaxation (14 atoms, 36 k-points, 5 steps): 13 s on 4 vCPUs (AMD EPYC).", "r²SCAN single point with band energies (14 atoms, 36 k-points, bands at 74 k-points): 8 s on 16 vCPUs (AMD EPYC).", "r²SCAN single point with band energies (14 atoms, 36 k-points, bands at 16 k-points): 8 s on 4 vCPUs (AMD EPYC).", "Together these used 6.1 vCPU-minutes."]}}